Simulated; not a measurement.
{"formula": "Na3BiO(OH)4·2H2O", "space_group": "P-1", "property": "orbital make-up of the electronic states", "method": {"name": "r²SCAN+rVV10, with Löwdin's projections of the states", "program": "our DFT code", "known_error": "In our tests on 61 crystals, our DFT code and VASP agreed within 0.05 eV on a centre and 1 point on a share nine times in ten, but another choice of orbitals often changes a share by 10 to 60% of itself, and typically moves a centre by 0.1 eV, or by 0.3 for an early metal's d and 0.7 for a metal's p."}, "notes": ["Our DFT code projects the states on free atoms' orbitals, made orthogonal by Löwdin's method, and our own script averages over energy, so counts and shares are approximate.", "A shell's centre is the mean energy of the middle 80% of its filled states, over all its element's atoms, and its marks are the means around their 10% and 90% points. Its count includes its share of the bonds, so a formally empty shell has one too.", "What a shell has below the lowest energy that is counted, as in the 2s bands of N, O and F, is left out, so its count can be short.", "Energies are from the valence-band top, and states are counted down to −12 eV, or −17 for Bi 6s. A shell may have gaps between its marks, so its centre is a mean and needn't be a level. Weight in a distant band can pull a mark far out, and the centre too.", "The shares of the highest filled and the lowest empty state are means over any states that are degenerate with them. Those within 0.3 eV can differ, since a flatter band nearby can outweigh that state.", "The rest of the states lies in shells that aren't named, such as most elements' outer s, or in no orbital, as between the atoms. Most metals' empty p shells aren't projected on, so their neighbours' counts and shares take in part of that weight.", "These states are calculated without spin–orbit coupling, which would split Bi 6p.", "The remaining notes are on the crystal's structure and ground state.", "Without spin–orbit coupling, a wide gap in r²SCAN+rVV10 of an oxide of Bi is typically within about 10% of the measured edge of absorption.", "With spin–orbit coupling a gap in r²SCAN+rVV10 is usually too narrow, so it needn't be nearer the real one than the gap without."], "structure": {"cell": {"a": 6.748, "b": 7.412, "c": 8.024, "alpha": 90.73, "beta": 92.54, "gamma": 115.79}, "sites": [["Na", "2i", 0.0501, 0.3757, 0.3705], ["Na", "2i", 0.2069, 0.1154, 0.633], ["Na", "2i", 0.3075, 0.8616, 0.3584], ["Bi", "2i", 0.4644, 0.6109, 0.6796], ["O", "2i", 0.0886, 0.3772, 0.6565], ["O", "2i", 0.1297, 0.3889, 0.084], ["O", "2i", 0.1808, 0.1206, 0.3502], ["O", "2i", 0.255, 0.799, 0.0655], ["O", "2i", 0.257, 0.1195, 0.924], ["O", "2i", 0.3305, 0.8581, 0.6597], ["O", "2i", 0.431, 0.6226, 0.4217], ["H", "2i", -0.027, 0.3236, 0.0358], ["H", "2i", 0.0492, 0.352, 0.7712], ["H", "2i", 0.2482, 0.004, 0.9931], ["H", "2i", 0.1273, 0.0873, 0.2351], ["H", "2i", 0.1825, 0.5354, 0.0751], ["H", "2i", 0.2218, 0.2126, 0.9894], ["H", "2i", 0.3224, 0.8821, 0.7776], ["H", "2i", 0.404, 0.8161, 0.0514]], "relaxed_in": "r²SCAN+rVV10", "starting_structure": "a measured one from the Crystallography Open Database"}, "values": {"filled_shells": {"Bi 6s": {"electrons_per_atom": 1.7, "centre_eV": -7.88, "lower_mark_eV": -9.3, "upper_mark_eV": -0.5}, "Bi 6p": {"electrons_per_atom": 1.5, "centre_eV": -2.83, "lower_mark_eV": -5.3, "upper_mark_eV": -0.4}, "O 2p": {"electrons_per_atom": 5.1, "centre_eV": -2.68, "lower_mark_eV": -6.5, "upper_mark_eV": -0.8}, "H 1s": {"electrons_per_atom": 0.3, "centre_eV": -6.3, "lower_mark_eV": -8.1, "upper_mark_eV": -4.0}}, "shares_within_0.3_eV_of_the_valence_band_top_percent": {"O 2p": 75, "Bi 6s": 12, "Bi 6p": 10, "the rest": 3}, "shares_within_0.3_eV_of_the_conduction_band_bottom_percent": {"Bi 6p": 41, "O 2p": 15, "H 1s": 11, "Bi 6s": 3, "the rest": 29}, "shares_of_the_highest_filled_state_percent": {"O 2p": 73, "Bi 6p": 14, "Bi 6s": 12, "the rest": 2}, "shares_of_the_lowest_empty_state_percent": {"Bi 6p": 41, "O 2p": 14, "H 1s": 10, "Bi 6s": 3, "the rest": 32}}, "ground_state": {"method": "r²SCAN+rVV10", "program": "our DFT code", "energy_above_hull_meV_per_atom": 0, "magnetic_order": "none"}, "notes_on_the_results": {"notes": ["The remaining notes are on the crystal's structure and ground state.", "Its volume ends 6% smaller than in the measured structure from which it began. The calculation leaves out thermal and zero-point expansion."]}, "run_times": {"this_property": ["Our DFT code, r²SCAN+rVV10 single point with density of states (38 atoms, 48 k-points, 567-point k-mesh for the density of states): 62 s on 16 vCPUs (AMD EPYC)."]}}